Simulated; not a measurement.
{"formula": "C18H34CoN4O14", "space_group": "P-1", "property": "band gap", "method": {"name": "HSE06, without phonons or spin–orbit coupling", "program": "dft", "known_error": "In our tests on 44 magnetic insulators of 3d metals, HSE06 missed the measured gap, mostly an edge of absorption, by 0.7 eV on average, and was usually too wide."}, "notes": ["Excitations within a partly filled d shell can absorb light far below this gap.", "Coordinates of k are in the reciprocal axes of the conventional cell.", "The remaining notes are on the crystal's structure and ground state.", "r²SCAN+rVV10 can choose the wrong magnetic order, or give one to a crystal that really has none."], "caution": "The crystal's structure or ground state is in some doubt; see the notes after the results.", "values": {"band_gap_eV": 4.1, "gap_type": "direct", "valence_top_at": "zone-boundary point k = (0, 0.5, 0)", "conduction_bottom_at": "zone-boundary point k = (0, 0.5, 0)", "least_direct_gap_eV": 4.1}, "structure": {"cell": {"a": 7.285, "b": 9.028, "c": 10.28, "alpha": 92.8, "beta": 94.49, "gamma": 113.15}, "sites": [["N", "2i", 0.1807, 0.9609, 0.369], ["N", "2i", 0.2547, 0.1906, 0.5086], ["H", "2i", 0.0794, 0.6712, 0.9409], ["H", "2i", 0.11, 0.7572, 0.2439], ["H", "2i", 0.1365, 0.5043, 0.1159], ["H", "2i", 0.1423, 0.0199, 0.2945], ["H", "2i", 0.1861, 0.5995, 0.419], ["H", "2i", 0.1787, 0.5975, 0.687], ["H", "2i", 0.2313, 0.2511, 0.431], ["H", "2i", 0.3188, 0.9067, 0.0461], ["H", "2i", 0.3213, 0.2542, 0.5969], ["H", "2i", 0.3271, 0.0182, 0.6907], ["H", "2i", 0.3508, 0.7823, 0.7717], ["H", "2i", 0.3897, 0.0913, 0.0179], ["H", "2i", 0.3657, 0.6555, 0.9875], ["H", "2i", 0.3942, 0.4069, 0.7957], ["H", "2i", 0.4314, 0.6741, 0.6571], ["H", "2i", 0.4109, 0.5445, 0.2773], ["H", "2i", 0.4632, 0.7311, 0.128], ["Co", "1a", 0, 0, 0], ["C", "2i", 0.0831, 0.3762, 0.0846], ["C", "2i", 0.1205, 0.2857, 0.1973], ["C", "2i", 0.1609, 0.8063, 0.3444], ["C", "2i", 0.1725, 0.3511, 0.9607], ["C", "2i", 0.2014, 0.7226, 0.4413], ["C", "2i", 0.2406, 0.0399, 0.4907], ["C", "2i", 0.2639, 0.7991, 0.5703], ["C", "2i", 0.2826, 0.9558, 0.5934], ["C", "2i", 0.3085, 0.7094, 0.678], ["O", "2i", 0.0553, 0.1331, 0.1814], ["O", "2i", 0.1324, 0.2091, 0.9139], ["O", "2i", 0.2124, 0.3672, 0.3023], ["O", "2i", 0.2782, 0.4743, 0.9067], ["O", "2i", 0.2834, 1.0007, 0.0531], ["O", "2i", 0.4161, 0.7593, 0.0436], ["O", "2i", 0.4724, 0.3618, 0.7439]], "relaxed_in": "r²SCAN+rVV10", "starting_structure": "a measured one from the Crystallography Open Database"}, "ground_state": {"method": "r²SCAN+rVV10", "program": "dft", "energy_above_hull_meV_per_atom": 94, "band_gap_eV": 1.94, "magnetic_order": "ferromagnetic", "kind_of_order_is_decided_in_this_method": false}, "notes_on_the_results": {"notes": ["Both edges belong to the minority spin.", "The remaining notes are on the crystal's structure and ground state.", "Its volume ends 6% smaller than in the measured structure from which it began. The calculation leaves out thermal and zero-point expansion.", "The magnetic order is undecided, since the lowest states are too close to rank with confidence. The spins lie 7.3 Å or more apart and hardly couple, so they would be paramagnetic at all but the lowest temperatures."]}, "run_times": {"this_property": ["HSE06 single point with band energies (71 atoms, 12 k-points, bands at 6 k-points, spin-polarised): 2.6 min on 32 vCPUs (Intel Xeon)."]}}